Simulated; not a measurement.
{"film": "amorphous Si₂N₂O", "gas": "NH₃", "bond": "Si–O", "reaction": "Si–O + NH₃ → Si–NH₂ + H–O", "method": "Plane-wave PAW DFT in VASP 6.6.1, at Γ, in fixed periodic cells with one molecule and no spin. The learned potential PET-MAD, with D3(BJ), proposed paths from each bond's roomiest sides, chose the bonds that DFT repeats, and chose the optimiser's steps. r²SCAN+rVV10 converged every minimum and saddle on its own forces at 400 eV, and relaxed down both sides of each saddle. Vibrations, and the energies that an outcome or a doubt quotes, are also at those settings. The other energies are single points at those structures, at 600 eV and with harder PAW datasets for most non-metals, in r²SCAN+rVV10, r²SCAN, rev-vdW-DF2 and PBE0-D3(BJ), of which the last three may prefer other structures. The top and the products were also tried as a triplet and with opposed spins, in r²SCAN+rVV10.", "cells": "The film is modelled by 6 periodic cells, with no surface, which were chosen from 32 for a low energy, a wide gap and few dangling bonds. First the learned potential PET-MAD-S 1.6 quenched 1 from the melt at a median of about 60 K/ps, with springs to keep hot anions from pairing; learned NEP potentials quenched 5 from the melt at a median of about 4 K/ps and a chosen density, with springs against gas molecules, and the learned PET-MAD-S 1.6 annealed those. r²SCAN, in an earlier build of our DFT code, then aged each by keeping whichever of over 100 local disturbances lowered it, and r²SCAN+rVV10 relaxed it to zero stress. This record uses 3 of them, with their atoms relaxed again in VASP.", "atoms_in_a_cell": {"N": 44, "O": 22, "Si": 44}, "check_against_measurements": "These reactions missed our check against the literature, which is thin, and covers only H₂O and H₂ at Si–O, Ge–O, Si–Si and Si–N. With zero-point energies, r²SCAN+rVV10's lowest energies of reaction were 0.5 to 1.6 eV under four measured enthalpies, in silica, a sodium silicate and amorphous silicon, with one sign right. That mean error of 1.1 eV, or 530% of their size, misses both our first mark of 35% and the looser 0.3 eV that replaced it. Looking afterwards, we found each measured value between our lowest and typical ones, so these quickly made cells' most strained bonds are probably weaker than those that such measurements see. Only two of three measured orders were right, as H₂ came out harder to free from silicon than from its nitride. Two barriers met their mark of 25% on average, which says little: H₂'s release from silicon was 36% too high, and SiO₂'s typical barrier for H₂O matched a value that a model only extrapolates from the growth of cracks.", "known_errors": "In 14 such reactions of small molecules, all four functionals put the top too low against CCSD(T), by 0.16 to 0.23 eV on average (12 to 18%). So their agreement doesn't bound the error, and a rate may be 10³ to 10⁴ times too high at 25 °C, though tunnelling would raise the true one. Their energies of reaction were 0.03 to 0.05 eV off (4 to 8%). At 26 bonds in films, none of them a sulphide or selenide, our second DFT code agreed in r²SCAN+rVV10 to about 0.01 eV (1 to 2%). So did a 2×2×2 mesh, but for In₂O₃ and silicon's Si–Si, where it was 0.05 to 0.08 eV higher (3 to 13%). The search can miss the molecule's lowest pose near a bond, which leaves a barrier too low. The rest is by the learned potential. In a cell twice as wide, tops moved by 0.05 eV on average (3%) and products by 0.08 eV (13%), mostly down. The choice of random bonds leaves a typical value unsure by about 0.2 eV (11% of a top, and 27% of an energy of reaction), and a lowest value depends on these cells' few most strained bonds. In eight cases of silicon's compounds with no metal, a search with twice the effort moved no lowest or median top or energy of reaction by over 0.07 eV (7% of their mean size).", "definitions": "The molecule H–Y splits across one of the film's bonds M–X, to give M–Y and X–H. Here M is Si, X is O, and Y is the molecule's N. Energies over the free gas include the strain of making room in a cell of fixed volume, which a surface would spare, and which can outweigh the bonds' own energies in a dense film or for a large molecule. The molecule reacts alone, inside the film. A second molecule, a surface, a charge or a radical can lower the barrier greatly. Other reactions, as where H goes to an atom that isn't bonded to M, weren't searched, and may be easier or end lower. These products too may lie lower once they have moved further apart. The top is the path's highest saddle, and the barrier counts from the lowest minimum found before it, which is usually the intact molecule near the bond or bound to M. Its way through the film to that minimum isn't included, and may be the slower step. The potential also proposed other forms of the molecule and of the products near the path's two ends, and the ways between those and the path weren't followed. The energy of reaction is that of the products' lowest form found. Where the film relaxed lower once the gas was taken away, energies count from that. Rates are for one bond, by harmonic transition-state theory, with no tunnelling or back reaction. Only the molecule, M, X and X's own H vibrate, none more softly than 60 cm⁻¹. A prefactor goes with the barrier as given, and so holds the zero-point term. The rate at 1 bar is the rate once there times the chance that a molecule is there, in equilibrium with an ideal gas, and free energies have each gas at 1 bar. The film needn't last at these temperatures.", "search": "The cells have 133 such bonds. The potential searched 24 at random, and 24 more whose tops or products were their cell's lowest in a quicker look at the rest. At the random ones it found a saddle at 19, products that didn't last at 3 and other bonds reacting too or instead at 2. Those counts aren't DFT's.", "summary_eV": {"the lowest top over the free gas": {"r²SCAN+rVV10": 0.25, "r²SCAN": 0.57, "rev-vdW-DF2": 0.29, "PBE0-D3(BJ)": 0.24, "note": "M and X stay bonded."}, "the barrier at the bond with the lowest top": {"r²SCAN+rVV10": 1.28, "r²SCAN": 1.28, "rev-vdW-DF2": 1.26, "PBE0-D3(BJ)": 1.28, "note": "M and X stay bonded."}, "the lowest energy of reaction": {"r²SCAN+rVV10": -0.35, "r²SCAN": -0.03, "rev-vdW-DF2": -0.24, "PBE0-D3(BJ)": -0.4, "note": "M and X stay bonded."}, "a typical top over the free gas": {"r²SCAN+rVV10": 2.9, "r²SCAN": 3.24, "rev-vdW-DF2": 2.85, "PBE0-D3(BJ)": 2.85, "note": "It's over 3 bonds. M and X stay bonded at 2 of them. A doubt at one of them: The path's stretches weren't all joined by saddles' own descents, so it may have a further hump."}, "a typical barrier": {"r²SCAN+rVV10": 2.96, "r²SCAN": 2.98, "rev-vdW-DF2": 2.81, "PBE0-D3(BJ)": 3.01, "note": "It's over 3 bonds. M and X stay bonded at 2 of them. A doubt at one of them: The path's stretches weren't all joined by saddles' own descents, so it may have a further hump."}, "a typical energy of reaction": {"r²SCAN+rVV10": 1.46, "r²SCAN": 1.79, "rev-vdW-DF2": 1.42, "PBE0-D3(BJ)": 1.35, "note": "It's over 3 bonds. M and X stay bonded at 2 of them."}}, "methods_agree_on": {"the sign of the lowest energy of reaction": true, "the sign of a typical energy of reaction": true, "the order of the bonds' tops": true, "the order of their energies of reaction": true}, "bonds": [{"cell": 1, "atoms_M_and_X": [68, 62], "chosen_for": "being typical", "outcome": "The path has one saddle. The molecule rests on another atom than M, and the barrier includes its move from there, where it may split more easily. M and X stay bonded in the products.", "over_the_free_gas_and_the_bare_film_eV": {"before the top": {"r²SCAN+rVV10": 0.16, "r²SCAN": 0.48, "rev-vdW-DF2": 0.26, "PBE0-D3(BJ)": 0.09}, "top": {"r²SCAN+rVV10": 2.95, "r²SCAN": 3.29, "rev-vdW-DF2": 2.88, "PBE0-D3(BJ)": 2.87}, "products": {"r²SCAN+rVV10": 1.91, "r²SCAN": 2.25, "rev-vdW-DF2": 1.83, "PBE0-D3(BJ)": 1.81}}, "barrier_eV": {"r²SCAN+rVV10": 2.79, "r²SCAN": 2.81, "rev-vdW-DF2": 2.62, "PBE0-D3(BJ)": 2.78}, "r²SCAN+rVV10": {"zero-point_energies_to_add_eV": {"before the top": 0.18, "top": 0.04, "products": 0.12}, "top's_imaginary_wavenumber_with_the_rest_of_the_film_held_per_cm": 485, "bare_film": {"M's_neighbours_Å": "O 1.60, O 1.61, O 1.61, N 1.70", "X's_neighbours_Å": "Si 1.61, Si 1.64", "angles_at_X_from_M_degrees": [122], "distances_Å": {"M–X": 1.61}, "Bader_charges": {"M": 3.23, "X": -1.64}, "gap_at_Γ_eV": {"r²SCAN+rVV10": 4.11, "PBE0-D3(BJ)": 5.91}}, "before the top": {"distances_Å": {"M–X": 1.6, "M–Y": 2.92, "Y–H": 1.03, "X–H": 2.61}, "Bader_charges": {"M": 3.22, "X": -1.65, "Y": -1.4, "H": 0.45}, "Y's_neighbours_Å": "H 1.02, H 1.03, H 1.03, Si 2.05", "other_bonds_changed": {"made": {"Si–N(Y)": 1}}, "gap_at_Γ_eV": {"r²SCAN+rVV10": 4.25, "PBE0-D3(BJ)": 6.03}}, "top": {"distances_Å": {"M–X": 1.75, "M–Y": 1.92, "Y–H": 1.63, "X–H": 1.05}, "Bader_charges": {"M": 3.2, "X": -1.54, "Y": -1.56, "H": 0.6}, "gap_at_Γ_eV": {"r²SCAN+rVV10": 4.2, "PBE0-D3(BJ)": 5.99}}, "products": {"distances_Å": {"M–X": 1.74, "M–Y": 2.0, "Y–H": 3.07, "X–H": 0.99}, "Bader_charges": {"M": 3.19, "X": -1.54, "Y": -1.65, "H": 0.66}, "Y's_neighbours_Å": "H 1.02, H 1.02, Si 1.94, Si 2.00", "other_bonds_changed": {"made": {"Si–N(Y)": 1}}, "gap_at_Γ_eV": {"r²SCAN+rVV10": 4.2, "PBE0-D3(BJ)": 5.98}}, "atoms_about_M_at_the_top_Å": "Si(M) 0.00 0.00 0.00; O -1.22 -1.13 -0.13; O 0.87 1.41 -0.25; O(X) 0.48 -0.34 1.64; N 1.20 -1.09 -0.75; H(H) -0.48 0.06 1.80; N(Y) -1.33 1.08 0.86; H -1.13 1.94 1.37; H -2.33 1.04 0.71; Si 2.02 -0.27 -2.04; Si -2.42 -1.44 0.93; Si 0.31 2.96 -0.33; Si 1.35 0.73 2.67; N -2.09 -1.28 2.63; N -0.18 1.07 3.49; O -3.75 -0.49 0.64; N 2.58 -0.34 3.06; Si -1.59 0.01 3.73", "rates": {"25 °C": {"log10_prefactor_per_s": 15.2, "log10_rate_once_there_per_s": -32.0, "log10_rate_at_1_bar_per_s": -45.8, "its_range_over_the_methods": [-51.5, -44.5], "free_energy_of_reaction_eV": 2.5}, "400 °C": {"log10_prefactor_per_s": 14.2, "log10_rate_once_there_per_s": -6.7, "log10_rate_at_1_bar_per_s": -17.8, "its_range_over_the_methods": [-20.4, -17.3], "free_energy_of_reaction_eV": 3.17}, "900 °C": {"log10_prefactor_per_s": 13.9, "log10_rate_once_there_per_s": 1.9, "log10_rate_at_1_bar_per_s": -8.2, "its_range_over_the_methods": [-9.6, -7.8], "free_energy_of_reaction_eV": 4.01}}}}, {"cell": 1, "atoms_M_and_X": [74, 60], "chosen_for": "a low top", "outcome": "The path has one saddle. M and X stay bonded in the products.", "over_the_free_gas_and_the_bare_film_eV": {"before the top": {"r²SCAN+rVV10": -1.04, "r²SCAN": -0.71, "rev-vdW-DF2": -0.97, "PBE0-D3(BJ)": -1.03}, "top": {"r²SCAN+rVV10": 0.42, "r²SCAN": 0.75, "rev-vdW-DF2": 0.47, "PBE0-D3(BJ)": 0.39}, "products": {"r²SCAN+rVV10": 0.0, "r²SCAN": 0.33, "rev-vdW-DF2": 0.09, "PBE0-D3(BJ)": -0.03}}, "barrier_eV": {"r²SCAN+rVV10": 1.46, "r²SCAN": 1.45, "rev-vdW-DF2": 1.44, "PBE0-D3(BJ)": 1.43}, "r²SCAN+rVV10": {"zero-point_energies_to_add_eV": {"before the top": 0.15, "top": -0.01, "products": 0.11}, "top's_imaginary_wavenumber_with_the_rest_of_the_film_held_per_cm": 731, "bare_film": {"M's_neighbours_Å": "O 1.62, O 1.63, O 1.63, N 1.75", "X's_neighbours_Å": "Si 1.63, Si 1.65", "angles_at_X_from_M_degrees": [122], "distances_Å": {"M–X": 1.63}, "Bader_charges": {"M": 3.19, "X": -1.63}, "gap_at_Γ_eV": {"r²SCAN+rVV10": 4.11, "PBE0-D3(BJ)": 5.91}}, "before the top": {"distances_Å": {"M–X": 1.69, "M–Y": 1.94, "Y–H": 1.02, "X–H": 2.39}, "Bader_charges": {"M": 3.2, "X": -1.63, "Y": -1.42, "H": 0.47}, "Y's_neighbours_Å": "H 1.02, H 1.03, H 1.03, Si 1.94", "gap_at_Γ_eV": {"r²SCAN+rVV10": 4.18, "PBE0-D3(BJ)": 5.98}}, "top": {"distances_Å": {"M–X": 1.92, "M–Y": 1.81, "Y–H": 1.47, "X–H": 1.1}, "Bader_charges": {"M": 3.18, "X": -1.55, "Y": -1.58, "H": 0.63}, "gap_at_Γ_eV": {"r²SCAN+rVV10": 4.16, "PBE0-D3(BJ)": 5.94}}, "products": {"distances_Å": {"M–X": 1.96, "M–Y": 1.71, "Y–H": 2.37, "X–H": 0.98}, "Bader_charges": {"M": 3.19, "X": -1.52, "Y": -1.6, "H": 0.67}, "Y's_neighbours_Å": "H 1.01, H 1.01, Si 1.71", "gap_at_Γ_eV": {"r²SCAN+rVV10": 4.07, "PBE0-D3(BJ)": 5.87}}, "atoms_about_M_at_the_top_Å": "Si(M) 0.00 0.00 0.00; O -1.06 -0.34 1.22; O -1.10 -0.08 -1.24; N 0.45 1.69 -0.47; N(Y) 0.97 -1.44 -0.53; O(X) 1.42 -0.11 1.29; H(H) 1.73 -0.93 0.62; H 0.42 -2.28 -0.31; H 1.13 -1.50 -1.54; Si 1.32 1.37 -1.95; Si -2.30 0.73 1.38; Si -2.61 -0.56 -1.17; Si 1.32 -0.26 2.92; N 2.80 0.58 -1.67; N 0.02 0.68 3.54; O 3.79 -1.39 0.31; Si 3.93 -0.60 -1.09; N 1.14 -1.85 3.60; N 2.98 -0.16 3.48", "rates": {"25 °C": {"log10_prefactor_per_s": 15.2, "log10_rate_once_there_per_s": -9.4, "log10_rate_at_1_bar_per_s": -9.4, "its_range_over_the_methods": [-9.4, -8.9], "free_energy_of_reaction_eV": 0.56}, "400 °C": {"log10_prefactor_per_s": 14.0, "log10_rate_once_there_per_s": 3.1, "log10_rate_at_1_bar_per_s": 1.7, "its_range_over_the_methods": [-0.7, 1.9], "free_energy_of_reaction_eV": 1.18}, "900 °C": {"log10_prefactor_per_s": 13.6, "log10_rate_once_there_per_s": 7.4, "log10_rate_at_1_bar_per_s": 3.2, "its_range_over_the_methods": [1.8, 3.3], "free_energy_of_reaction_eV": 1.95}}}}, {"cell": 1, "atoms_M_and_X": [74, 63], "chosen_for": "a low top", "outcome": "The path has one saddle. M and X stay bonded in the products.", "over_the_free_gas_and_the_bare_film_eV": {"before the top": {"r²SCAN+rVV10": -1.04, "r²SCAN": -0.71, "rev-vdW-DF2": -0.97, "PBE0-D3(BJ)": -1.04}, "top": {"r²SCAN+rVV10": 0.25, "r²SCAN": 0.57, "rev-vdW-DF2": 0.29, "PBE0-D3(BJ)": 0.24}, "products": {"r²SCAN+rVV10": -0.35, "r²SCAN": -0.03, "rev-vdW-DF2": -0.24, "PBE0-D3(BJ)": -0.4}}, "barrier_eV": {"r²SCAN+rVV10": 1.28, "r²SCAN": 1.28, "rev-vdW-DF2": 1.26, "PBE0-D3(BJ)": 1.28}, "r²SCAN+rVV10": {"zero-point_energies_to_add_eV": {"before the top": 0.15, "top": 0.0, "products": 0.11}, "top's_imaginary_wavenumber_with_the_rest_of_the_film_held_per_cm": 931, "bare_film": {"M's_neighbours_Å": "O 1.62, O 1.63, O 1.63, N 1.75", "X's_neighbours_Å": "Si 1.63, Si 1.67", "angles_at_X_from_M_degrees": [120], "distances_Å": {"M–X": 1.63}, "Bader_charges": {"M": 3.19, "X": -1.62}, "gap_at_Γ_eV": {"r²SCAN+rVV10": 4.11, "PBE0-D3(BJ)": 5.91}}, "before the top": {"distances_Å": {"M–X": 1.69, "M–Y": 1.94, "Y–H": 1.03, "X–H": 2.45}, "Bader_charges": {"M": 3.2, "X": -1.64, "Y": -1.41, "H": 0.49}, "Y's_neighbours_Å": "H 1.02, H 1.03, H 1.03, Si 1.94", "gap_at_Γ_eV": {"r²SCAN+rVV10": 4.18, "PBE0-D3(BJ)": 5.98}}, "top": {"distances_Å": {"M–X": 1.94, "M–Y": 1.81, "Y–H": 1.37, "X–H": 1.14}, "Bader_charges": {"M": 3.18, "X": -1.55, "Y": -1.55, "H": 0.61}, "gap_at_Γ_eV": {"r²SCAN+rVV10": 4.21, "PBE0-D3(BJ)": 6.0}}, "products": {"distances_Å": {"M–X": 1.91, "M–Y": 1.71, "Y–H": 2.53, "X–H": 1.0}, "Bader_charges": {"M": 3.19, "X": -1.57, "Y": -1.61, "H": 0.68}, "Y's_neighbours_Å": "H 1.01, H 1.01, Si 1.71", "gap_at_Γ_eV": {"r²SCAN+rVV10": 4.2, "PBE0-D3(BJ)": 5.99}}, "atoms_about_M_at_the_top_Å": "Si(M) 0.00 0.00 0.00; O -1.26 -0.35 1.00; O 1.23 0.04 1.11; N 0.21 1.66 -0.70; N(Y) 0.52 -1.51 -0.86; O(X) -1.22 -0.24 -1.49; H(H) -0.44 -1.04 -1.72; H -0.03 -2.31 -0.51; H 1.49 -1.81 -0.86; Si 1.09 1.33 -2.17; Si -2.48 0.73 1.17; Si 1.13 -0.24 2.68; Si -2.80 -0.59 -1.39; O 0.35 0.49 -3.36; N -3.54 0.36 -0.15; N -2.81 -2.28 -1.32; N -3.39 0.00 -2.91", "rates": {"25 °C": {"log10_prefactor_per_s": 15.2, "log10_rate_once_there_per_s": -6.5, "log10_rate_at_1_bar_per_s": -6.5, "its_range_over_the_methods": [-6.5, -6.1], "free_energy_of_reaction_eV": 0.22}, "400 °C": {"log10_prefactor_per_s": 13.9, "log10_rate_once_there_per_s": 4.3, "log10_rate_at_1_bar_per_s": 2.9, "its_range_over_the_methods": [0.5, 2.9], "free_energy_of_reaction_eV": 0.86}, "900 °C": {"log10_prefactor_per_s": 13.6, "log10_rate_once_there_per_s": 8.1, "log10_rate_at_1_bar_per_s": 3.8, "its_range_over_the_methods": [2.4, 3.9], "free_energy_of_reaction_eV": 1.65}}}}, {"cell": 1, "atoms_M_and_X": [101, 46], "chosen_for": "being typical", "no_result": "r²SCAN+rVV10 gave no result here. Other bonds reacted."}, {"cell": 2, "atoms_M_and_X": [100, 50], "chosen_for": "being typical", "outcome": "The path has 2 saddles. The molecule rests on another atom than M, and the barrier includes its move from there, where it may split more easily.", "over_the_free_gas_and_the_bare_film_eV": {"before the top": {"r²SCAN+rVV10": -0.71, "r²SCAN": -0.39, "rev-vdW-DF2": -0.6, "PBE0-D3(BJ)": -0.75}, "top": {"r²SCAN+rVV10": 2.93, "r²SCAN": 3.27, "rev-vdW-DF2": 2.85, "PBE0-D3(BJ)": 2.95}, "products": {"r²SCAN+rVV10": 1.03, "r²SCAN": 1.35, "rev-vdW-DF2": 1.04, "PBE0-D3(BJ)": 0.96}}, "barrier_eV": {"r²SCAN+rVV10": 3.64, "r²SCAN": 3.65, "rev-vdW-DF2": 3.44, "PBE0-D3(BJ)": 3.7}, "r²SCAN+rVV10": {"zero-point_energies_to_add_eV": {"before the top": 0.18, "top": 0.04, "products": 0.15}, "top's_imaginary_wavenumber_with_the_rest_of_the_film_held_per_cm": 645, "each_step's_start,_saddle_and_end_over_the_path's_start,_at_the_search's_settings,_eV": [[0.0, 3.66, 2.85], [1.92, 2.57, 1.77]], "bare_film": {"M's_neighbours_Å": "O 1.61, N 1.76, N 1.77, N 1.78", "X's_neighbours_Å": "Si 1.60, Si 1.61", "angles_at_X_from_M_degrees": [163], "distances_Å": {"M–X": 1.61}, "Bader_charges": {"M": 3.12, "X": -1.64}, "gap_at_Γ_eV": {"r²SCAN+rVV10": 3.6, "PBE0-D3(BJ)": 5.38}}, "before the top": {"distances_Å": {"M–X": 1.63, "M–Y": 3.61, "Y–H": 1.03, "X–H": 3.65}, "Bader_charges": {"M": 3.11, "X": -1.64, "Y": -1.39, "H": 0.44}, "Y's_neighbours_Å": "H 1.02, H 1.03, H 1.03, Si 1.97", "other_bonds_changed": {"made": {"Si–N(Y)": 1}}, "gap_at_Γ_eV": {"r²SCAN+rVV10": 3.61, "PBE0-D3(BJ)": 5.39}}, "top": {"distances_Å": {"M–X": 1.89, "M–Y": 1.85, "Y–H": 1.58, "X–H": 1.07}, "Bader_charges": {"M": 3.07, "X": -1.52, "Y": -1.52, "H": 0.62}, "gap_at_Γ_eV": {"r²SCAN+rVV10": 3.72, "PBE0-D3(BJ)": 5.51}}, "products": {"distances_Å": {"M–X": 3.23, "M–Y": 1.79, "Y–H": 3.23, "X–H": 0.97}, "Bader_charges": {"M": 3.06, "X": -1.44, "Y": -1.71, "H": 0.62}, "Y's_neighbours_Å": "H 1.03, H 1.04, Si 1.79, Si 1.89", "other_bonds_changed": {"made": {"Si–N(Y)": 1}}, "gap_at_Γ_eV": {"r²SCAN+rVV10": 3.49, "PBE0-D3(BJ)": 5.27}}, "atoms_about_M_at_the_top_Å": "Si(M) 0.00 0.00 0.00; N 0.78 1.58 -0.27; N 0.07 -0.18 -1.80; N(Y) -1.70 0.69 -0.16; N 0.88 -1.54 0.64; O(X) -0.63 0.18 1.77; H(H) -1.17 0.97 1.31; H -1.94 1.12 -1.05; Si 0.51 1.49 -2.00; H -2.53 0.23 0.19; Si -0.88 -1.51 -2.19; Si -1.90 -0.51 2.62; O -3.18 0.32 2.04; O -2.43 -2.02 2.40; N -1.36 2.43 3.10; N -1.45 -0.21 4.22", "rates": {"25 °C": {"log10_prefactor_per_s": 15.2, "log10_rate_once_there_per_s": -46.4, "log10_rate_at_1_bar_per_s": -46.4, "its_range_over_the_methods": [-50.9, -43.9], "free_energy_of_reaction_eV": 1.66}, "400 °C": {"log10_prefactor_per_s": 14.1, "log10_rate_once_there_per_s": -13.1, "log10_rate_at_1_bar_per_s": -17.6, "its_range_over_the_methods": [-20.1, -16.9], "free_energy_of_reaction_eV": 2.33}, "900 °C": {"log10_prefactor_per_s": 13.9, "log10_rate_once_there_per_s": -1.8, "log10_rate_at_1_bar_per_s": -7.9, "its_range_over_the_methods": [-9.4, -7.6], "free_energy_of_reaction_eV": 3.19}}}, "doubts": ["Some of these results are doubtful; see the notes after them."], "notes_on_the_results": {"doubts": ["The path's stretches weren't all joined by saddles' own descents, so it may have a further hump."]}}, {"cell": 3, "atoms_M_and_X": [71, 51], "chosen_for": "being typical", "outcome": "The path has one saddle. The barrier counts from another minimum of the molecule's, which lies 0.57 eV under the path's start. The molecule rests on another atom than M, and the barrier includes its move from there, where it may split more easily. The products' lowest form is 0.61 eV under the path's own end. M and X stay bonded in the products.", "over_the_free_gas_and_the_bare_film_eV": {"before the top": {"r²SCAN+rVV10": 0.35, "r²SCAN": 0.67, "rev-vdW-DF2": 0.45, "PBE0-D3(BJ)": 0.2}, "top": {"r²SCAN+rVV10": 2.82, "r²SCAN": 3.17, "rev-vdW-DF2": 2.81, "PBE0-D3(BJ)": 2.74}, "products": {"r²SCAN+rVV10": 1.44, "r²SCAN": 1.78, "rev-vdW-DF2": 1.41, "PBE0-D3(BJ)": 1.28}}, "barrier_eV": {"r²SCAN+rVV10": 2.47, "r²SCAN": 2.49, "rev-vdW-DF2": 2.36, "PBE0-D3(BJ)": 2.54}, "r²SCAN+rVV10": {"zero-point_energies_to_add_eV": {"before the top": 0.19, "top": 0.05, "products": 0.14}, "top's_imaginary_wavenumber_with_the_rest_of_the_film_held_per_cm": 238, "bare_film": {"M's_neighbours_Å": "O 1.64, N 1.69, N 1.72, N 1.75", "X's_neighbours_Å": "Si 1.61, Si 1.64", "angles_at_X_from_M_degrees": [114], "distances_Å": {"M–X": 1.64}, "Bader_charges": {"M": 3.15, "X": -1.63}, "gap_at_Γ_eV": {"r²SCAN+rVV10": 3.21, "PBE0-D3(BJ)": 4.96}}, "before the top": {"distances_Å": {"M–X": 1.63, "M–Y": 3.0, "Y–H": 1.03, "X–H": 2.37}, "Bader_charges": {"M": 3.14, "X": -1.63, "Y": -1.37, "H": 0.46}, "Y's_neighbours_Å": "H 1.01, H 1.03, H 1.03, Si 1.93", "other_bonds_changed": {"made": {"Si–N(Y)": 1}}, "gap_at_Γ_eV": {"r²SCAN+rVV10": 3.25, "PBE0-D3(BJ)": 5.0}}, "top": {"distances_Å": {"M–X": 2.09, "M–Y": 1.8, "Y–H": 1.68, "X–H": 1.02}, "Bader_charges": {"M": 3.09, "X": -1.53, "Y": -1.56, "H": 0.66}, "gap_at_Γ_eV": {"r²SCAN+rVV10": 3.26, "PBE0-D3(BJ)": 5.01}}, "products": {"distances_Å": {"M–X": 1.84, "M–Y": 1.93, "Y–H": 3.17, "X–H": 1.01}, "Bader_charges": {"M": 3.12, "X": -1.56, "Y": -1.66, "H": 0.68}, "Y's_neighbours_Å": "H 1.02, H 1.02, Si 1.86, Si 1.93", "other_bonds_changed": {"made": {"Si–N(Y)": 1}}, "gap_at_Γ_eV": {"r²SCAN+rVV10": 3.27, "PBE0-D3(BJ)": 5.02}}, "atoms_about_M_at_the_top_Å": "Si(M) 0.00 0.00 0.00; N 0.82 -0.37 -1.45; N -1.38 0.53 -0.96; N(Y) -0.61 -1.64 0.43; N 0.66 1.66 0.48; O(X) -0.09 -0.17 2.08; H(H) -0.75 -0.93 1.95; H -1.11 -2.05 -0.35; Si -0.57 0.04 -2.36; H 0.08 -2.33 0.72; O 2.36 -0.69 1.12; Si 1.38 -0.72 2.48; Si -2.76 1.08 -0.24; Si -0.54 2.66 1.24; O -2.84 -2.53 -0.92; O 2.27 0.42 3.20; N 1.41 -2.28 3.14; O -1.25 1.02 3.84; N -2.05 -1.76 3.43; O -1.90 -3.90 1.25; Si -2.44 -0.15 4.00; Si -2.72 -3.07 2.42", "rates": {"25 °C": {"log10_prefactor_per_s": 15.2, "log10_rate_once_there_per_s": -26.4, "log10_rate_at_1_bar_per_s": -43.6, "its_range_over_the_methods": [-49.5, -42.2], "free_energy_of_reaction_eV": 2.06}, "400 °C": {"log10_prefactor_per_s": 14.3, "log10_rate_once_there_per_s": -4.2, "log10_rate_at_1_bar_per_s": -16.8, "its_range_over_the_methods": [-19.4, -16.1], "free_energy_of_reaction_eV": 2.75}, "900 °C": {"log10_prefactor_per_s": 14.0, "log10_rate_once_there_per_s": 3.4, "log10_rate_at_1_bar_per_s": -7.4, "its_range_over_the_methods": [-8.9, -7.1], "free_energy_of_reaction_eV": 3.62}}}}, {"cell": 3, "atoms_M_and_X": [72, 62], "chosen_for": "low products", "outcome": "The path has one saddle.", "over_the_free_gas_and_the_bare_film_eV": {"before the top": {"r²SCAN+rVV10": 0.5, "r²SCAN": 0.83, "rev-vdW-DF2": 0.58, "PBE0-D3(BJ)": 0.36}, "top": {"r²SCAN+rVV10": 2.42, "r²SCAN": 2.75, "rev-vdW-DF2": 2.39, "PBE0-D3(BJ)": 2.27}, "products": {"r²SCAN+rVV10": -0.04, "r²SCAN": 0.27, "rev-vdW-DF2": 0.08, "PBE0-D3(BJ)": -0.22}}, "barrier_eV": {"r²SCAN+rVV10": 1.92, "r²SCAN": 1.92, "rev-vdW-DF2": 1.81, "PBE0-D3(BJ)": 1.91}, "r²SCAN+rVV10": {"zero-point_energies_to_add_eV": {"before the top": 0.18, "top": 0.02, "products": 0.15}, "top's_imaginary_wavenumber_with_the_rest_of_the_film_held_per_cm": 1042, "bare_film": {"M's_neighbours_Å": "O 1.67, O 1.68, N 1.69, N 1.72", "X's_neighbours_Å": "Si 1.67, Si 1.68", "angles_at_X_from_M_degrees": [89], "distances_Å": {"M–X": 1.67}, "Bader_charges": {"M": 3.14, "X": -1.63}, "gap_at_Γ_eV": {"r²SCAN+rVV10": 3.21, "PBE0-D3(BJ)": 4.96}}, "before the top": {"distances_Å": {"M–X": 1.68, "M–Y": 1.94, "Y–H": 1.03, "X–H": 2.78}, "Bader_charges": {"M": 3.16, "X": -1.63, "Y": -1.45, "H": 0.47}, "Y's_neighbours_Å": "H 1.01, H 1.02, H 1.03, Si 1.94", "gap_at_Γ_eV": {"r²SCAN+rVV10": 3.29, "PBE0-D3(BJ)": 5.04}}, "top": {"distances_Å": {"M–X": 1.81, "M–Y": 1.85, "Y–H": 1.4, "X–H": 1.1}, "Bader_charges": {"M": 3.16, "X": -1.58, "Y": -1.57, "H": 0.62}, "gap_at_Γ_eV": {"r²SCAN+rVV10": 3.24, "PBE0-D3(BJ)": 4.98}}, "products": {"distances_Å": {"M–X": 3.93, "M–Y": 1.74, "Y–H": 4.0, "X–H": 0.97}, "Bader_charges": {"M": 3.15, "X": -1.47, "Y": -1.71, "H": 0.64}, "Y's_neighbours_Å": "H 1.02, H 1.03, Si 1.74, Si 2.01", "other_bonds_changed": {"made": {"Si–N(Y)": 1}}, "gap_at_Γ_eV": {"r²SCAN+rVV10": 3.24, "PBE0-D3(BJ)": 4.99}}, "atoms_about_M_at_the_top_Å": "Si(M) 0.00 0.00 0.00; N -0.05 1.65 -0.49; N 1.24 -0.66 1.05; O -1.37 0.10 1.09; O(X) -1.22 -0.97 -0.93; N(Y) 0.90 -0.53 -1.53; H(H) -0.33 -1.19 -1.55; H 1.90 -0.55 -1.39; H 0.79 0.11 -2.31; Si -2.26 -1.05 0.38; Si 1.18 2.54 0.29; Si -1.19 2.01 -1.68; Si 2.02 0.41 2.16; N 1.19 1.95 1.94; N 0.50 -2.98 -0.23; O -0.69 1.22 -2.99; N -2.07 -2.50 1.24; Si 0.71 -3.00 -2.04; O -3.64 -0.81 -0.44; Si -3.42 0.03 -1.84; N -0.55 -2.57 -3.14; O 3.75 -0.42 -1.68; N -2.71 -0.73 -3.18; N 2.17 -2.48 -2.80; Si -1.46 -1.41 -4.09", "rates": {"25 °C": {"log10_prefactor_per_s": 15.4, "log10_rate_once_there_per_s": -17.0, "log10_rate_at_1_bar_per_s": -36.4, "its_range_over_the_methods": [-42.0, -33.9], "free_energy_of_reaction_eV": 0.57}, "400 °C": {"log10_prefactor_per_s": 14.1, "log10_rate_once_there_per_s": -0.3, "log10_rate_at_1_bar_per_s": -13.7, "its_range_over_the_methods": [-16.2, -12.6], "free_energy_of_reaction_eV": 1.22}, "900 °C": {"log10_prefactor_per_s": 13.7, "log10_rate_once_there_per_s": 5.5, "log10_rate_at_1_bar_per_s": -5.8, "its_range_over_the_methods": [-7.2, -5.1], "free_energy_of_reaction_eV": 2.04}}}, "doubts": ["Some of these results are doubtful; see the notes after them."], "notes_on_the_results": {"doubts": ["The path's stretches weren't all joined by saddles' own descents, so it may have a further hump."]}}], "run_times": ["r²SCAN+rVV10 relaxation of the film alone, in VASP, 3 runs (110 atoms): 224 to 251 s each on 16 vCPUs (AMD EPYC, Intel Xeon).", "a search for the reaction's paths with the learned potential PET-MAD and D3(BJ), 3 runs (114 atoms): 4,510 to 6,827 s each on 8 vCPUs (AMD EPYC, Intel Xeon).", "r²SCAN+rVV10 search for the saddle and its two sides, in VASP, with the learned potential PET-MAD choosing the steps, 7 runs (114 atoms): 971 to 7,666 s each on 16 vCPUs (AMD EPYC, Intel Xeon).", "r²SCAN+rVV10 relaxation of the products, in VASP, with the learned potential PET-MAD choosing the steps, 7 runs (114 atoms): 126 to 204 s each on 16 vCPUs (AMD EPYC, Intel Xeon).", "single points in r²SCAN+rVV10, then rev-vdW-DF2, then r²SCAN, then PBE0-D3(BJ), in VASP, 22 runs (4 to 114 atoms): 165 to 1,820 s each on 16 vCPUs (AMD EPYC, Intel Xeon).", "r²SCAN+rVV10 vibrations of the reacting atoms, by finite differences, in VASP, 24 runs (110 to 114 atoms): 441 to 1,919 s each on 16 vCPUs (AMD EPYC, Intel Xeon).", "r²SCAN+rVV10 single points with no spin, opposed spins and as a triplet, in VASP, 12 runs (114 atoms): 322 to 2,893 s each on 16 vCPUs (AMD EPYC, Intel Xeon).", "r²SCAN+rVV10 relaxation of the film once the gas is taken out, in VASP, with the learned potential PET-MAD choosing the steps, 6 runs (110 atoms): 186 to 322 s each on 16 vCPUs (AMD EPYC, Intel Xeon).", "r²SCAN+rVV10 relaxation and vibrations of the free gas, in VASP (4 atoms): 650 s on 16 vCPUs (Intel Xeon)."]}